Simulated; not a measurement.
{"formula": "Sc2Te3", "space_group": "C2/m", "property": "orbital make-up of the electronic states", "method": {"name": "r²SCAN+rVV10, with Löwdin's projections of the states", "program": "our DFT code", "known_error": "In our tests on 61 crystals, our DFT code and VASP agreed within 0.05 eV on a centre and 1 point on a share nine times in ten, but another choice of orbitals often changes a share by 10 to 60% of itself, and typically moves a centre by 0.1 eV, or by 0.3 for an early metal's d and 0.7 for a metal's p."}, "notes": ["Our DFT code projects the states on free atoms' orbitals, made orthogonal by Löwdin's method, and our own script averages over energy, so counts and shares are approximate.", "A shell's centre is the mean energy of the middle 80% of its filled states, over all its element's atoms, and its marks are the means around their 10% and 90% points. Its count includes its share of the bonds, so a formally empty shell has one too.", "Energies are from the valence-band top, and states are counted down to −17 eV. A shell may have gaps between its marks, so its centre is a mean and needn't be a level. Weight in a distant band can pull a mark far out, and the centre too.", "The shares of the highest filled and the lowest empty state are means over any states that are degenerate with them. Those within 0.3 eV can differ, since a flatter band nearby can outweigh that state.", "The rest of the states lies in shells that aren't named, such as most elements' outer s, or in no orbital, as between the atoms. Most metals' empty p shells aren't projected on, so their neighbours' counts and shares take in part of that weight.", "The d shell of Sc is wide enough to take in part of the neighbours' states, so its weight in the filled states can be too high.", "These states are calculated without spin–orbit coupling, which would split Te 5p, and could mix or swap the make-up of the band edges.", "The remaining notes are on the crystal's structure and ground state.", "With spin–orbit coupling a gap in r²SCAN+rVV10 is usually too narrow, so it needn't be nearer the real one than the gap without."], "caution": "The crystal's structure or ground state is in some doubt; see the notes after the results.", "values": {"filled_shells": {"Sc 3d": {"electrons_per_atom": 1.7, "centre_eV": -2.57, "lower_mark_eV": null, "upper_mark_eV": -1.3}, "Te 5s": {"electrons_per_atom": 1.8, "centre_eV": -11.04, "lower_mark_eV": -11.6, "upper_mark_eV": -9.9}, "Te 5p": {"electrons_per_atom": 4.6, "centre_eV": -2.62, "lower_mark_eV": -4.2, "upper_mark_eV": -1.2}}, "shares_within_0.3_eV_of_the_valence_band_top_percent": {"Te 5p": 90, "Sc 3d": 8, "the rest": 2}, "shares_within_0.3_eV_of_the_conduction_band_bottom_percent": {"Sc 3d": 88, "Te 5p": 6, "the rest": 6}, "shares_of_the_highest_filled_state_percent": {"Te 5p": 99, "the rest": 1}, "shares_of_the_lowest_empty_state_percent": {"Sc 3d": 91, "Te 5p": 2, "the rest": 6}}, "structure": {"cell": {"a": 7.126, "b": 12.337, "c": 7.16, "beta": 109.52}, "sites": [["Sc", "2a", 0, 0, 0], ["Sc", "2d", 0, 0.5, 0.5], ["Sc", "4g", 0, 0.3355, 0], ["Te", "4i", 0.2483, 0, 0.7453], ["Te", "8j", 0.2491, 0.3336, 0.7496]], "relaxed_in": "r²SCAN+rVV10", "starting_structure": "a calculated one from the Alexandria database"}, "ground_state": {"method": "r²SCAN+rVV10", "program": "our DFT code", "energy_above_hull_meV_per_atom": 0, "magnetic_order": "none"}, "notes_on_the_results": {"notes": ["Part of Sc 3d lies far down, among the s bands, which pull its lower mark down to −7.2 eV, so that isn't given as a value.", "The remaining notes are on the crystal's structure and ground state.", "In r²SCAN+rVV10, a gap as narrow as this crystal's is often half the real one, or less."]}, "run_times": {"this_property": ["Our DFT code, r²SCAN+rVV10 single point with density of states (10 atoms, 5×5×5 k-mesh, 900-point k-mesh for the density of states): 36 s on 16 vCPUs (AMD EPYC)."]}}